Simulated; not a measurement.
{"property": "core-level binding energies and their shifts (XPS)", "surface": "bare monoclinic ZrO₂(-111)", "species": "Ti(OiPr)4 (tetraisopropoxotitanium), after a reaction on the surface. It is split into C9H21O3Ti (bonded to the surface's O and Zr) and C3H7O (bonded to the surface's Zr). Within the adsorbate 1 Ti–O bond opened.", "structure_from": "r²SCAN+rVV10 in our DFT code relaxed it, after a search with a learned potential. That search was for the whole adsorbate and met this product on the way, so other products may lie lower, and the barrier to it wasn't calculated. In that functional it lies at -3.78 eV from the clean slab and the free adsorbate.", "series": ["Core levels of the products of the adsorption of compounds of Ti on bare monoclinic ZrO₂(-111), changing the ligands", "Core levels of the products of the adsorption of Ti(OiPr)4 on bare oxides, changing the oxide", "Core levels of the products of the adsorption of Ti(OiPr)4 on monoclinic ZrO₂(-111), changing how the surface is ended"], "slab": "The slab was cut from the bulk crystal, with 3 trilayers, of which the lowest is held. Its back is bare and relaxed. Its pattern was then repeated in a wider cell. Here its cell has 100 O, 48 Zr, Ti, 12 C and 28 H in all, on 1.77 nm², which makes 0.56 of the added species per nm².", "definition": "A binding energy is the energy that takes one electron out of that atom's core shell, with the other electrons relaxed and the nuclei held, as in the main line of an X-ray photoelectron spectrum (XPS). It counts from the clean face's vacuum level, with the substrate's own lines held where they are on the clean face, as spectra are aligned in practice. A measured spectrum counts from the sample's Fermi level, and so lies several eV lower, so it's the distances between the lines here, the substrate's included, that compare with one. A shift is this line less the other, so that a positive one is a higher binding energy. Its initial-state part is the change in the depth of the shell's Kohn–Sham level without a hole, and its final-state part is the rest, which is negative where the hole is better screened. Satellites, multiplets and vibrations are left out.", "method": "Plane-wave PAW DFT in VASP 6.6.1, in r²SCAN, HSE06 and PBEsol, all on that one structure, with a cutoff of 450 eV, real-space projectors, Gaussian smearing of 0.05 eV, the Γ point, and the Coulomb kernel cut off across the vacuum. The PAW files are O, Zr_sv, Ti_sv, C and H. Each energy is the difference of two self-consistent total energies, with and without the hole (ΔSCF). The hole is spherical and has no spin, and the rest of the core is frozen. The runs have no spin. The electron leaves the slab. Our own classical correction turns the thin slab, with a hole in every cell, into a thick solid with one hole. It treats the hole as a charge in a layered dielectric (after Komsa and Pasquarello, Phys. Rev. Lett. 110, 095505, 2013), whose permittivity is the slab's own answer to a field in r²SCAN. With a hole the bands' fillings are held, with few or no empty bands, so VASP's warnings of too few bands and of their order are expected. The energy is minimised until a step gains under 3 meV, or for at most 16 steps (twice, if those still gain over 30), in PBEsol from the ground state's orbitals, and then in each other functional from the last one's. That aims at the state which grows out of the ground state, though where the hole pulls an empty level down, electrons can drift into it. Charges are Bader's, from critic2, and count the hole's own. They're only a rough guide to a shift, since a hole makes its atom's basin swell, and the border between two atoms of one element moves easily. So a species' gain of Bader electrons overstates what the hole draws from the slab, most of all where its atom is bonded to the surface. A bond here is a distance within about 0.4 Å of the sum of two covalent radii.", "scale": "The calculation gives only differences, so each functional is made to match one measured line of each element, which no shift depends on: Ti 2p3/2 at 453.8 eV from the Fermi level in titanium (as given by the X-Ray Data Booklet), with HSE06 made to match r²SCAN on TiCl4 gas instead; O 1s at 539.9 eV in H2O gas (as given by Ozaki et al., 2016); C 1s at 290.84 eV in CH4 gas (as given by Wang and Chong, 2025); Zr 3d5/2 at 178.8 eV from the Fermi level in zirconium (as given by the X-Ray Data Booklet), with HSE06 made to match r²SCAN on ZrCl4 gas instead. ", "known_errors": "Our lab check was on OH, water and small molecules on oxides, half of them on TiO₂. r²SCAN missed 14 measured shifts between two lines of one element in one sample by 0.30 eV on average, or 11% of their mean size (HSE06 by 0.31 eV and PBEsol by 0.29 eV), and by 1.1 at most, and had the right sign in 14 of the 14 of 0.2 eV or more. It missed 4 distances between lines of unlike elements by 0.34 eV on average, or 0.16% (HSE06 by 0.26 eV and PBEsol by 0.53 eV), and by 0.5 at most. That met our own marks. It had no case like this one, with such a species on this sort of substrate, so these values' errors may be larger. A transition metal's own line in a compound is less sure: r²SCAN missed 6 measured shifts of Ti, Cr, Fe and Co between gases by 0.45 eV on average, or 18% (HSE06 by 0.30 eV). The scale of Ti and Zr is set in a metallic crystal, and carries over to other materials less well. On such scales r²SCAN's binding energies of gases were off from measurements by -0.1 to +0.1 eV for Sn, -1.2 to -0.3 eV for Ti, -1.1 to -0.3 eV for Cr, +0.3 to +0.4 eV for Fe and +0.2 to +0.9 eV for Co (at most 0.3%), and no other element was tested. A distance between such a line and another element's has that error too, and shifts between like compounds should be surer. On the molecules by which we chose the PAW files, r²SCAN's shifts differed on average from those of all-electron PySCF, whose whole core relaxes, by 0.09 eV for Ti (3%; 3 molecules; 0.10 eV in the final-state part alone), 0.03 eV for O (2%; 8 molecules; 0.05 eV in the final-state part alone), 0.05 eV for C (1%; 10 molecules; 0.03 eV in the final-state part alone) and 0.05 eV for Zr (2%; 4 molecules; 0.05 eV in the final-state part alone). In tests on a few insulators and semiconductors, a line moved by 0.03 eV on average and 0.16 at most with the holes twice as far apart, at the same coverage (21 holes, in PBEsol); by 0.03 eV on average and 0.10 at most with a thicker slab (9 holes, in PBEsol); by 0.01 eV on average and 0.08 at most with a finer k-mesh (15 holes, in PBEsol); by 0.03 eV on average and 0.13 at most with a cutoff of 600 eV and exact projectors (9 holes, in r²SCAN). Between our thin slabs of one compound, the distance of the substrate's own lines from each other varies by up to about 0.4 eV (0.7 in SrTiO₃). No shift of a surface species from a free molecule was checked against measurements, and such a one also has the error of the face's vacuum level. The lines are for this coverage, and include the field of the species in the other cells. In three PBEsol tests outside metals, a quarter of the coverage moved a line by 0.14 to 0.37 eV, or 14 to 27% of the species' change to the vacuum level. A line also depends on its structure: bonds 0.02 Å shorter moved one molecule's Hf 4f by 0.22 eV.", "substrate": {"about": "Its own lines are of a hole on one atom near the clean slab's middle, which is only 4 Å under its outermost atoms, moved by their initial-state shifts to the mean of that element's atoms there.", "binding_energy_eV": {"Zr 3d5/2": {"r²SCAN": 186.73, "HSE06": 186.76, "PBEsol": 186.43}, "O 1s": {"r²SCAN": 535.15, "HSE06": 535.18, "PBEsol": 535.34}}, "standard_deviation_of_those_atoms'_levels_in_r²SCAN_eV": {"Zr": 0.09, "O": 0.29}, "electronic_permittivity_in_the_slab's_middle_in_r²SCAN": 4.9, "change_of_the_vacuum_level_from_the_clean_face's_in_r²SCAN_eV": -0.8}, "lines": [{"line": "Ti 2p3/2", "atom": "Ti1", "which_is": "Ti in C9H21O3Ti, bonded to 3 O, and to 2 O of the surface", "atoms_like_it_with_itself": 1, "bond_lengths_ang": {"O": [1.79, 1.88, 1.96], "surface O": [1.84, 2.12]}, "height_over_the_clean_face's_outermost_heavy_atom_ang": 1.0, "doubt": "Its energy was slow to settle, probably as electrons drifted into a level that the hole pulls down. So every functional's value may include some or all of that transfer, and a measured line may be split, or lie higher. ", "binding_energy_eV": {"r²SCAN": 462.63, "HSE06": 462.87, "PBEsol": 462.29}, "shifts": [{"from": "free Ti(OiPr)4's Ti bonded to 4 O", "eV": {"r²SCAN": 0.34, "HSE06": 0.39, "PBEsol": 0.31}, "initial-state_part_in_r²SCAN_eV": 1.62, "final-state_part_in_r²SCAN_eV": -1.28}], "in_r²SCAN": {"bader_charge_without_and_with_the_hole_e": [2.24, 2.02], "species'_gain_of_bader_electrons_with_the_hole": 0.51, "correction_for_the_hole's_images_already_included_eV": 2.04}}, {"line": "O 1s", "atom": "O2", "which_is": "O in C9H21O3Ti, bonded to C and Ti, and to Zr of the surface", "atoms_like_it_with_itself": 2, "bond_lengths_ang": {"C": [1.45], "Ti": [1.88], "surface Zr": [2.28]}, "height_over_the_clean_face's_outermost_heavy_atom_ang": 1.1, "binding_energy_eV": {"r²SCAN": 536.69, "HSE06": 536.73, "PBEsol": 536.8}, "shifts": [{"from": "the substrate's own line", "eV": {"r²SCAN": 1.54, "HSE06": 1.55, "PBEsol": 1.46}, "initial-state_part_in_r²SCAN_eV": 0.99, "final-state_part_in_r²SCAN_eV": 0.55}, {"from": "free Ti(OiPr)4's O bonded to C and Ti", "eV": {"r²SCAN": 0.37, "HSE06": 0.39, "PBEsol": 0.37}, "initial-state_part_in_r²SCAN_eV": 1.49, "final-state_part_in_r²SCAN_eV": -1.12}], "in_r²SCAN": {"bader_charge_without_and_with_the_hole_e": [-1.2, -0.73], "species'_gain_of_bader_electrons_with_the_hole": 0.25, "correction_for_the_hole's_images_already_included_eV": 2.06}}, {"line": "C 1s", "atom": "C3", "which_is": "C in C9H21O3Ti, bonded to H, O and 2 C", "atoms_like_it_with_itself": 3, "bond_lengths_ang": {"H": [1.09], "O": [1.46], "C": [1.52, 1.52]}, "height_over_the_clean_face's_outermost_heavy_atom_ang": 2.1, "binding_energy_eV": {"r²SCAN": 291.56, "HSE06": 291.64, "PBEsol": 291.57}, "shifts": [{"from": "free Ti(OiPr)4's C bonded to H, O and 2 C", "eV": {"r²SCAN": -0.19, "HSE06": -0.19, "PBEsol": -0.22}, "initial-state_part_in_r²SCAN_eV": 0.91, "final-state_part_in_r²SCAN_eV": -1.1}], "in_r²SCAN": {"bader_charge_without_and_with_the_hole_e": [0.5, -0.57], "species'_gain_of_bader_electrons_with_the_hole": 0.19, "range_of_the_like_atoms'_initial-state_shifts_from_this_one_eV": [-0.02, 0.08], "correction_for_the_hole's_images_already_included_eV": 2.11}}, {"line": "O 1s", "atom": "O4", "which_is": "O in C3H7O, bonded to C, and to Zr of the surface", "atoms_like_it_with_itself": 1, "bond_lengths_ang": {"C": [1.41], "surface Zr": [1.98]}, "height_over_the_clean_face's_outermost_heavy_atom_ang": 1.2, "binding_energy_eV": {"r²SCAN": 535.23, "HSE06": 535.17, "PBEsol": 535.41}, "shifts": [{"from": "the substrate's own line", "eV": {"r²SCAN": 0.08, "HSE06": -0.01, "PBEsol": 0.07}, "initial-state_part_in_r²SCAN_eV": -0.58, "final-state_part_in_r²SCAN_eV": 0.66}, {"from": "free Ti(OiPr)4's O bonded to C and Ti", "eV": {"r²SCAN": -1.09, "HSE06": -1.16, "PBEsol": -1.02}, "initial-state_part_in_r²SCAN_eV": -0.08, "final-state_part_in_r²SCAN_eV": -1.01}], "in_r²SCAN": {"bader_charge_without_and_with_the_hole_e": [-1.23, -0.73], "species'_gain_of_bader_electrons_with_the_hole": 0.25, "correction_for_the_hole's_images_already_included_eV": 2.04}}, {"line": "O 1s", "atom": "O5", "which_is": "O in C9H21O3Ti, bonded to C and Ti", "atoms_like_it_with_itself": 1, "bond_lengths_ang": {"C": [1.42], "Ti": [1.79]}, "height_over_the_clean_face's_outermost_heavy_atom_ang": 2.6, "binding_energy_eV": {"r²SCAN": 536.5, "HSE06": 536.48, "PBEsol": 536.64}, "shifts": [{"from": "the substrate's own line", "eV": {"r²SCAN": 1.35, "HSE06": 1.3, "PBEsol": 1.3}, "initial-state_part_in_r²SCAN_eV": 0.81, "final-state_part_in_r²SCAN_eV": 0.54}, {"from": "free Ti(OiPr)4's O bonded to C and Ti", "eV": {"r²SCAN": 0.17, "HSE06": 0.15, "PBEsol": 0.2}, "initial-state_part_in_r²SCAN_eV": 1.31, "final-state_part_in_r²SCAN_eV": -1.14}], "in_r²SCAN": {"bader_charge_without_and_with_the_hole_e": [-1.13, -0.7], "species'_gain_of_bader_electrons_with_the_hole": 0.27, "correction_for_the_hole's_images_already_included_eV": 2.15}}, {"line": "C 1s", "atom": "C6", "which_is": "C in C9H21O3Ti, bonded to 3 H and C", "atoms_like_it_with_itself": 6, "bond_lengths_ang": {"H": [1.09, 1.09, 1.09], "C": [1.52]}, "height_over_the_clean_face's_outermost_heavy_atom_ang": 2.8, "binding_energy_eV": {"r²SCAN": 290.0, "HSE06": 290.02, "PBEsol": 290.02}, "shifts": [{"from": "free Ti(OiPr)4's C bonded to 3 H and C", "eV": {"r²SCAN": -0.15, "HSE06": -0.15, "PBEsol": -0.14}, "initial-state_part_in_r²SCAN_eV": 0.79, "final-state_part_in_r²SCAN_eV": -0.94}], "in_r²SCAN": {"bader_charge_without_and_with_the_hole_e": [0.04, -1.1], "species'_gain_of_bader_electrons_with_the_hole": 0.12, "range_of_the_like_atoms'_initial-state_shifts_from_this_one_eV": [-0.14, 0.17], "correction_for_the_hole's_images_already_included_eV": 2.23}}, {"line": "C 1s", "atom": "C7", "which_is": "C in C3H7O, bonded to H, O and 2 C", "atoms_like_it_with_itself": 1, "bond_lengths_ang": {"H": [1.1], "O": [1.41], "C": [1.52, 1.52]}, "height_over_the_clean_face's_outermost_heavy_atom_ang": 2.4, "binding_energy_eV": {"r²SCAN": 291.07, "HSE06": 291.1, "PBEsol": 291.13}, "shifts": [{"from": "free Ti(OiPr)4's C bonded to H, O and 2 C", "eV": {"r²SCAN": -0.68, "HSE06": -0.73, "PBEsol": -0.65}, "initial-state_part_in_r²SCAN_eV": 0.31, "final-state_part_in_r²SCAN_eV": -0.99}], "in_r²SCAN": {"bader_charge_without_and_with_the_hole_e": [0.62, -0.49], "species'_gain_of_bader_electrons_with_the_hole": 0.18, "correction_for_the_hole's_images_already_included_eV": 2.15}}, {"line": "C 1s", "atom": "C8", "which_is": "C in C3H7O, bonded to 3 H and C", "atoms_like_it_with_itself": 2, "bond_lengths_ang": {"H": [1.09, 1.09, 1.09], "C": [1.52]}, "height_over_the_clean_face's_outermost_heavy_atom_ang": 2.6, "binding_energy_eV": {"r²SCAN": 289.45, "HSE06": 289.44, "PBEsol": 289.49}, "shifts": [{"from": "free Ti(OiPr)4's C bonded to 3 H and C", "eV": {"r²SCAN": -0.7, "HSE06": -0.73, "PBEsol": -0.68}, "initial-state_part_in_r²SCAN_eV": 0.25, "final-state_part_in_r²SCAN_eV": -0.95}], "in_r²SCAN": {"bader_charge_without_and_with_the_hole_e": [0.05, -1.1], "species'_gain_of_bader_electrons_with_the_hole": 0.14, "range_of_the_like_atoms'_initial-state_shifts_from_this_one_eV": [0.0, 0.25], "correction_for_the_hole's_images_already_included_eV": 2.17}}, {"line": "O 1s", "atom": "O9", "which_is": "surface O bonded to 3 Zr, and to Ti of the species", "atoms_like_it_with_itself": 1, "bond_lengths_ang": {"Zr": [2.16, 2.19, 2.2], "species Ti": [2.12]}, "height_over_the_clean_face's_outermost_heavy_atom_ang": -1.1, "binding_energy_eV": {"r²SCAN": 535.18, "HSE06": 535.24, "PBEsol": 535.35}, "shifts": [{"from": "the substrate's own line", "eV": {"r²SCAN": 0.03, "HSE06": 0.07, "PBEsol": 0.01}, "initial-state_part_in_r²SCAN_eV": -0.05, "final-state_part_in_r²SCAN_eV": 0.08}], "in_r²SCAN": {"bader_charge_without_and_with_the_hole_e": [-1.33, -0.83], "correction_for_the_hole's_images_already_included_eV": 1.89}}, {"line": "Zr 3d5/2", "atom": "Zr10", "which_is": "surface Zr bonded to 6 O, and to O of the species", "atoms_like_it_with_itself": 3, "bond_lengths_ang": {"O": [2.07, 2.07, 2.16, 2.19, 2.19, 2.23], "species O": [2.28]}, "height_over_the_clean_face's_outermost_heavy_atom_ang": -1.1, "binding_energy_eV": {"r²SCAN": 186.69, "HSE06": 186.73, "PBEsol": 186.37}, "shifts": [{"from": "the substrate's own line", "eV": {"r²SCAN": -0.04, "HSE06": -0.03, "PBEsol": -0.06}, "initial-state_part_in_r²SCAN_eV": -0.07, "final-state_part_in_r²SCAN_eV": 0.03}], "in_r²SCAN": {"bader_charge_without_and_with_the_hole_e": [2.65, 2.71], "range_of_the_like_atoms'_initial-state_shifts_from_this_one_eV": [-0.06, 0.22], "correction_for_the_hole's_images_already_included_eV": 1.85}}, {"line": "O 1s", "atom": "O11", "which_is": "surface O bonded to 2 Zr, and to Ti of the species", "atoms_like_it_with_itself": 1, "bond_lengths_ang": {"Zr": [2.12, 2.32], "species Ti": [1.84]}, "height_over_the_clean_face's_outermost_heavy_atom_ang": 0.1, "binding_energy_eV": {"r²SCAN": 534.97, "HSE06": 535.0, "PBEsol": 535.13}, "shifts": [{"from": "the substrate's own line", "eV": {"r²SCAN": -0.18, "HSE06": -0.18, "PBEsol": -0.21}, "initial-state_part_in_r²SCAN_eV": -0.15, "final-state_part_in_r²SCAN_eV": -0.03}], "in_r²SCAN": {"bader_charge_without_and_with_the_hole_e": [-1.21, -0.77], "correction_for_the_hole's_images_already_included_eV": 1.96}}], "agreement_of_the_functionals": {"shifts_whose_sign_they_agree_on": 11, "shifts_whose_sign_they_disagree_on": 0, "other_shifts_within_0.1_eV_of_zero_in_one_or_more": 3, "their_mean_span": "0.06 eV, or 12% of the shifts' mean size"}, "clean_face's_top_atoms'_binding_energies_in_r²SCAN_eV": ["O bonded to 2 Zr, 0.0 Å deep: 534.21", "Zr bonded to 6 O, 1.4 Å deep: 186.75", "O bonded to 3 Zr, 0.4 Å deep: 534.88", "Zr bonded to 7 O, 1.4 Å deep: 186.50", "O bonded to 4 Zr, 2.1 Å deep: 535.05", "O bonded to 3 Zr, 0.9 Å deep: 534.73", "O bonded to 3 Zr, 2.5 Å deep: 534.99"], "structure": {"about": "In Å, with z along the outward normal. The atoms with lines are numbered, and the rest of the species and the slab's nearest atoms follow.", "cell_ang": [[14.652, 0.0, 0.0], [-6.001, 12.108, 0.0], [0.0, 0.0, 25.0]], "atoms": ["Ti1 0.00 0.00 0.00", "O2 -1.87 0.05 0.12", "C3 0.38 -2.71 1.09", "O4 -0.39 3.45 0.22", "O5 0.64 0.24 1.65", "C6 2.91 1.00 1.82", "C7 -0.18 4.13 1.43", "C8 -1.21 5.23 1.60", "O9 -0.34 -0.46 -2.04", "Zr10 -2.47 0.05 -2.07", "O11 1.00 1.29 -0.86", "C -0.57 -3.89 1.03", "C 1.82 -3.11 1.36", "O 0.30 -1.93 -0.14", "H -1.57 -3.60 0.69", "H -0.20 -4.67 0.36", "H -0.67 -4.33 2.02", "H 0.05 -2.05 1.89", "H 2.16 -3.87 0.66", "H 2.47 -2.23 1.30", "H 1.91 -3.52 2.37", "C 1.25 4.67 1.53", "H 1.97 3.89 1.30", "H 1.39 5.49 0.83", "H 1.44 5.05 2.53", "H -0.31 3.40 2.24", "H -2.22 4.81 1.53", "H -1.11 5.71 2.57", "H -1.10 5.99 0.82", "C 1.58 0.83 2.53", "C 1.68 -0.02 3.79", "H 3.62 1.53 2.47", "H 3.33 0.02 1.57", "H 2.78 1.57 0.90", "H 1.18 1.82 2.79", "H 2.08 -1.00 3.54", "H 0.70 -0.14 4.25", "H 2.35 0.45 4.51", "C -2.45 1.47 2.01", "C -2.86 0.30 1.15", "C -3.08 -0.98 1.93", "H -3.26 1.73 2.70", "H -2.21 2.33 1.39", "H -1.56 1.22 2.60", "H -3.79 0.55 0.62", "H -3.88 -0.85 2.65", "H -3.35 -1.80 1.25", "H -2.17 -1.26 2.46", "Zr 0.07 3.24 -1.69", "O -2.52 -0.28 -4.12", "O -4.28 -0.72 -1.41", "Zr 1.62 0.26 -2.61", "O -1.88 2.09 -1.68", "O -2.24 -2.13 -2.00", "Zr -0.25 -2.65 -2.25", "O -3.98 1.45 -2.92", "O 1.24 -4.06 -1.65", "O -3.31 -4.45 -0.96", "O 4.05 -4.46 -0.98", "O 1.54 -1.86 -3.11", "O 0.17 5.46 -1.50", "O 0.57 1.93 -3.41", "Zr 3.17 -2.93 -1.87", "O -1.21 -6.76 -1.41", "O 2.10 3.86 -1.84", "O 3.13 -0.69 -1.45", "Zr 0.63 -6.04 -2.16", "Zr 1.97 6.12 -2.15", "O -6.33 1.59 -0.97", "O 3.40 1.46 -2.95", "O -0.65 -2.51 -4.46", "O -0.94 -4.58 -2.88"]}, "run_times": ["the ground state of a slab in VASP, in PBEsol and then r²SCAN and then HSE06, with its answer to a field (189 atoms): 6,535 s on 16 vCPUs (Intel Xeon).", "a core hole of a slab in VASP, in PBEsol and then r²SCAN and then HSE06, 11 runs (189 atoms): 3,104 to 7,609 s each on 16 vCPUs (AMD EPYC, Intel Xeon)."]}